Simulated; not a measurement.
{"material": "amorphous SiO₂/largely crystalline HfO₂ with an oxide layer of 75% Ag and 25% Sr", "family": "dipole layers between amorphous silica and largely crystalline hafnia", "design": {"dopant": "Ag", "codopant": "Sr", "share": 25}, "added_cations_1e14_per_cm2": {"Ag": 5.44, "Sr": 1.81}, "method": "Learned potentials made this structure. NEP89 quenched the two films, and PET-MAD relaxed them, and then, with every mass set to 25 u, melted the middle of the stack at 5000 K, held it at 3200 K for 4.5 ps, cooled it to 1400 K in 9 ps and then to 100 K, and relaxed it. r²SCAN at 500 eV (PAW, Γ point, dipole correction) then relaxed it for up to 12 steps, towards 0.12 eV/Å. Atoms tagged 0 stayed where the potentials put them, and those tagged 2 moved as one body. The undoped stacks' and crystalline oxides' values were calculated beforehand in the DFT code, with the same PAW files. A threshold shift is the vacuum step of a blank, which is the same stack with a layer of HfO₂, less this stack's.", "check_against_measurements": "This method missed its check: for six elements, differences between mean shifts were 0.32 V off, where 0.25 was allowed and predicting no change gives 0.44. That supports a large change's direction, and not its size. The other quantities are unchecked. No measured shift was compared for Ag. Measured with Sr alone, in other stacks: the most negative of five caps of unknown dose (Kirsch et al., Applied Physics Letters, 2008), whose shifts were 0.25 to 0.6 V in size (Sivasubramani et al., VLSI Symposium 2007).", "limits": "There is no silicon channel, gate metal or fixed charge, and the layer was put at the interface by hand. The potentials have no explicit long-range electrostatics. PET-MAD's energies favour large dipoles more than r²SCAN's do, so it probably exaggerates differences between layers. The slab's free faces can set its gap. The melt's height is fixed by an assumed volume for each oxide, which the added thickness mostly repeats.", "note": "This is one small glass. Its step scatters from glass to glass by 0.6 to 1.2 V, depending on the layer, so only the mean of many is a prediction. A state's shares are as the DFT code divides it among the atoms, and another division would give other shares.", "zero_of_the_shifts": "The blank only adds HfO₂ to HfO₂, which should shift nothing, yet its vacuum step lies 0.26 ± 0.05 V from that of the stack with no layer, for an unknown cause. So the zero of these shifts is unsure by about that much, and those from the blank were mostly more negative than the measured ones.", "threshold_shift_of_all_cells_V": {"mean": -1.051, "standard_error": 0.075, "cells": 123, "mean_from_the_stack_with_no_layer": -0.787}, "r2SCAN": {"vacuum_step_hafnia_less_silica_eV": -0.742, "slab_gap_eV": 2.266, "highest_filled_state_shares": {"O": 0.45, "Si": 0.01, "Hf": 0.02, "Ag": 0.51, "Sr": 0.0}, "lowest_empty_state_shares": {"O": 0.42, "Si": 0.06, "Hf": 0.01, "Ag": 0.51, "Sr": 0.01}, "threshold_shift_V": -0.597, "largest_force_left_eV_per_angstrom": 0.147, "dopants": {"Ag": {"effective_coordination_number": 2.67, "oxygen_bond_angstrom": 2.216, "share_of_its_oxygens_on_Si": 0.64, "share_of_its_oxygens_on_Hf": 0.43}, "Sr": {"effective_coordination_number": 4.63, "oxygen_bond_angstrom": 2.521, "share_of_its_oxygens_on_Si": 0.78, "share_of_its_oxygens_on_Hf": 0.67}}, "Si_O_Si_bridges": 41, "oxygens_on_one_Si": 14, "O_O_bonds": 0}, "structure_from_the_learned_potentials": {"cell_angstrom": [10.5, 10.5, 29.0], "elements": "O Si O O O O Si O O O Si O O O Si O O Si O Si O Si O O O Si O Si Si O Si Si O O O O Si O O O O O Si O O O O O Si Si Si Si O O O O O O O O Si O O Si Si Si O O Si O Si O Hf O O O Hf Hf Hf O O O Hf Hf O O O Hf Hf O O Hf O O O O Hf O O Hf Hf Hf O O O O O O Hf O Hf O O O O O Hf O Hf Hf O Hf O Hf O O O O O O Hf O Hf O O O O O Hf Hf O O O O Ag O Ag Ag O O Sr O Ag Sr Ag O Ag", "tags": "1010111101100101101110101000101111011100001000010010101001000001011011002222222111221221121211111221122211222111212121212121212122112212121112111111111111111", "positions_angstrom": [[8.211, 0.794, 15.117], [9.276, 6.598, 8.921], [2.86, 0.404, 11.321], [2.996, 5.014, 5.204], [7.392, 2.853, 10.916], [0.965, 6.205, 16.401], [0.021, 5.93, 15.054], [0.209, 10.365, 11.517], [1.563, 6.036, 6.935], [8.594, 6.484, 10.373], [1.378, 0.86, 11.889], [9.256, 2.443, 7.489], [2.486, 1.594, 8.929], [5.294, 8.914, 11.619], [8.118, 1.306, 7.378], [7.233, 0.15, 11.124], [8.792, 2.788, 13.107], [5.619, 5.34, 8.475], [4.337, 7.41, 13.642], [3.573, 0.681, 9.912], [9.886, 4.088, 10.971], [3.418, 9.474, 7.458], [0.103, 1.559, 15.735], [8.483, 7.932, 8.403], [2.69, 1.964, 15.587], [4.455, 5.193, 5.907], [5.246, 6.572, 5.545], [1.819, 4.564, 6.272], [6.662, 0.326, 15.05], [4.248, 5.209, 7.565], [1.52, 0.943, 15.128], [0.863, 3.641, 10.392], [4.942, 4.967, 9.904], [4.085, 4.33, 12.362], [0.328, 7.123, 8.868], [3.569, 6.749, 11.187], [6.721, 9.513, 12.154], [2.14, 4.701, 10.545], [0.644, 3.569, 8.776], [4.739, 2.2, 7.621], [10.146, 8.079, 6.493], [4.772, 8.794, 6.882], [7.648, 6.634, 11.719], [6.522, 4.073, 7.956], [7.016, 1.912, 6.344], [3.622, 9.763, 9.061], [6.17, 6.789, 8.003], [5.066, 1.35, 10.203], [5.922, 2.996, 6.865], [5.887, 7.631, 6.63], [6.726, 1.459, 10.292], [8.675, 8.676, 6.977], [1.484, 1.071, 13.487], [8.685, 10.321, 7.026], [1.212, 2.344, 11.232], [0.257, 4.085, 6.168], [2.465, 3.141, 6.793], [8.042, 5.191, 12.408], [2.119, 8.528, 7.311], [7.323, 1.287, 8.792], [10.026, 3.853, 7.622], [3.101, 0.407, 6.725], [5.366, 3.873, 5.605], [4.758, 7.453, 12.114], [0.922, 7.451, 7.374], [8.516, 3.702, 11.824], [7.798, 8.212, 12.249], [9.201, 5.213, 8.022], [3.715, 5.085, 11.01], [6.044, 6.493, 11.706], [3.167, 1.871, 7.473], [7.318, 8.254, 6.139], [9.753, 2.46, 22.266], [8.398, 9.464, 23.727], [3.147, 5.96, 23.737], [8.398, 5.96, 23.728], [9.766, 5.959, 22.26], [7.096, 4.207, 23.366], [9.765, 9.461, 22.258], [9.414, 5.988, 20.134], [6.926, 4.942, 18.67], [6.955, 7.382, 18.195], [1.851, 7.71, 23.367], [7.103, 7.71, 23.358], [0.797, 6.826, 13.981], [8.339, 0.724, 21.776], [5.948, 2.462, 23.795], [9.105, 2.7, 15.04], [8.449, 7.875, 19.599], [3.089, 4.202, 21.785], [9.02, 6.568, 15.357], [1.843, 0.712, 23.374], [1.358, 7.713, 19.222], [6.978, 9.457, 19.896], [3.074, 5.973, 18.187], [4.492, 8.034, 17.93], [6.137, 9.373, 17.957], [0.695, 2.46, 23.796], [5.618, 4.208, 21.982], [6.107, 2.673, 17.278], [3.271, 4.276, 19.528], [4.513, 5.96, 22.264], [0.37, 4.208, 21.983], [5.958, 5.965, 23.786], [9.596, 9.495, 20.12], [9.498, 2.331, 20.135], [3.102, 7.712, 21.782], [5.617, 0.714, 21.982], [4.501, 2.462, 22.273], [4.123, 9.414, 20.132], [3.782, 0.807, 19.546], [4.411, 5.958, 20.152], [5.959, 9.459, 23.788], [6.413, 10.257, 13.548], [5.628, 7.712, 21.97], [6.403, 9.524, 16.007], [7.096, 0.713, 23.365], [7.321, 2.34, 18.882], [4.513, 9.462, 22.266], [8.043, 5.809, 16.916], [3.139, 2.463, 23.755], [3.248, 7.652, 19.588], [8.34, 4.201, 21.778], [8.524, 4.039, 19.571], [0.706, 5.964, 23.79], [5.281, 0.747, 18.18], [3.147, 9.463, 23.738], [4.285, 2.605, 20.182], [0.369, 0.714, 21.983], [3.088, 0.724, 21.787], [5.236, 6.003, 17.937], [9.484, 4.655, 17.9], [1.845, 4.207, 23.373], [8.39, 2.462, 23.746], [10.304, 4.34, 14.914], [0.38, 7.711, 21.973], [1.352, 4.308, 19.204], [8.353, 7.712, 21.773], [8.237, 0.636, 19.622], [0.594, 6.038, 18.343], [6.071, 5.858, 16.19], [0.705, 9.458, 23.789], [7.668, 3.616, 16.24], [9.434, 7.317, 17.906], [0.411, 8.809, 10.278], [5.811, 1.598, 15.611], [1.271, 6.686, 11.922], [0.786, 10.324, 19.18], [2.226, 1.124, 18.551], [4.609, 3.922, 17.876], [2.702, 7.82, 15.304], [8.202, 10.201, 17.879], [3.326, 3.096, 13.907], [9.544, 9.394, 15.998], [1.609, 3.037, 17.265], [1.507, 9.884, 15.565], [5.235, 5.204, 14.198]]}, "structure_after_r2SCAN": {"cell_angstrom": [10.5, 10.5, 29.0], "elements": "O Si O O O O Si O O O Si O O O Si O O Si O Si O Si O O O Si O Si Si O Si Si O O O O Si O O O O O Si O O O O O Si Si Si Si O O O O O O O O Si O O Si Si Si O O Si O Si O Hf O O O Hf Hf Hf O O O Hf Hf O O O Hf Hf O O Hf O O O O Hf O O Hf Hf Hf O O O O O O Hf O Hf O O O O O Hf O Hf Hf O Hf O Hf O O O O O O Hf O Hf O O O O O Hf Hf O O O O Ag O Ag Ag O O Sr O Ag Sr Ag O Ag", "tags": "1010111101100101101110101000101111011100001000010010101001000001011011002222222111221221121211111221122211222111212121212121212122112212121112111111111111111", "positions_angstrom": [[8.958, 0.46, 14.713], [9.276, 6.598, 8.921], [2.839, 0.43, 11.336], [2.996, 5.014, 5.204], [7.388, 2.788, 10.944], [1.843, 5.719, 16.096], [0.887, 5.528, 14.742], [0.223, 10.278, 11.558], [1.563, 6.036, 6.935], [8.813, 6.502, 10.427], [1.342, 0.854, 11.885], [9.256, 2.443, 7.489], [2.486, 1.594, 8.929], [5.352, 8.889, 11.652], [8.118, 1.306, 7.378], [7.276, 0.064, 11.056], [8.97, 2.742, 13.034], [5.619, 5.34, 8.475], [4.941, 7.09, 13.534], [3.571, 0.678, 9.922], [9.858, 4.099, 10.913], [3.418, 9.474, 7.458], [0.75, 1.348, 15.938], [8.483, 7.932, 8.403], [3.312, 1.482, 15.231], [4.455, 5.193, 5.907], [5.246, 6.572, 5.545], [1.819, 4.564, 6.272], [7.387, 0.115, 14.921], [4.248, 5.209, 7.565], [1.942, 0.678, 15.014], [0.848, 3.646, 10.396], [4.895, 4.88, 9.85], [4.227, 4.29, 12.313], [0.328, 7.123, 8.868], [3.667, 6.697, 11.196], [6.816, 9.442, 12.134], [2.152, 4.645, 10.59], [0.644, 3.569, 8.776], [4.739, 2.2, 7.621], [10.146, 8.079, 6.493], [4.772, 8.794, 6.882], [7.742, 6.586, 11.646], [6.522, 4.073, 7.956], [7.016, 1.912, 6.344], [3.622, 9.763, 9.061], [6.17, 6.789, 8.003], [5.074, 1.305, 10.219], [5.922, 2.996, 6.865], [5.887, 7.631, 6.63], [6.736, 1.406, 10.3], [8.675, 8.676, 6.977], [1.315, 1.098, 13.5], [8.685, 10.321, 7.026], [1.107, 2.292, 11.186], [0.257, 4.085, 6.168], [2.465, 3.141, 6.793], [7.98, 5.126, 12.365], [2.119, 8.528, 7.311], [7.323, 1.287, 8.792], [10.026, 3.853, 7.622], [3.101, 0.407, 6.725], [5.366, 3.873, 5.605], [4.983, 7.325, 11.969], [0.922, 7.451, 7.374], [8.545, 3.639, 11.806], [7.864, 8.119, 12.272], [9.201, 5.213, 8.022], [3.727, 5.025, 11.008], [6.211, 6.544, 11.184], [3.167, 1.871, 7.473], [7.318, 8.254, 6.139], [10.788, 2.109, 21.976], [9.433, 9.113, 23.436], [4.182, 5.609, 23.446], [9.432, 5.609, 23.438], [10.8, 5.608, 21.969], [8.131, 3.857, 23.075], [10.8, 9.11, 21.968], [10.419, 5.639, 19.839], [7.848, 4.455, 18.345], [7.862, 6.984, 18.045], [2.886, 7.359, 23.076], [8.137, 7.36, 23.068], [1.641, 6.536, 13.753], [9.374, 0.373, 21.486], [6.983, 2.111, 23.504], [9.891, 2.368, 14.767], [9.46, 7.558, 19.304], [4.124, 3.852, 21.495], [9.877, 6.144, 15.066], [2.878, 0.361, 23.083], [2.276, 7.362, 18.928], [7.997, 9.14, 19.708], [3.941, 5.653, 17.953], [5.406, 7.686, 17.647], [7.047, 9.038, 17.837], [1.73, 2.109, 23.506], [6.653, 3.857, 21.691], [7.068, 2.426, 17.218], [4.216, 3.936, 19.285], [5.548, 5.61, 21.974], [1.404, 3.857, 21.693], [6.992, 5.614, 23.496], [10.66, 9.14, 19.844], [10.56, 1.987, 19.855], [4.137, 7.362, 21.492], [6.652, 0.363, 21.692], [5.536, 2.111, 21.983], [5.177, 9.049, 19.819], [4.691, 0.452, 19.308], [5.378, 5.628, 19.858], [6.994, 9.108, 23.498], [6.663, 10.186, 13.536], [6.663, 7.361, 21.68], [7.293, 9.277, 15.865], [8.131, 0.362, 23.075], [8.367, 1.94, 18.686], [5.548, 9.111, 21.976], [8.966, 5.407, 16.677], [4.174, 2.112, 23.464], [4.182, 7.315, 19.313], [9.375, 3.85, 21.487], [9.53, 3.646, 19.31], [1.741, 5.613, 23.5], [6.259, 0.423, 18.023], [4.182, 9.112, 23.448], [5.255, 2.257, 19.893], [1.404, 0.364, 21.692], [4.123, 0.373, 21.497], [6.15, 5.678, 17.663], [10.446, 4.272, 17.641], [2.88, 3.856, 23.082], [9.425, 2.111, 23.455], [11.159, 3.957, 14.469], [1.415, 7.36, 21.683], [2.292, 3.951, 18.995], [9.388, 7.362, 21.482], [9.342, 0.241, 19.35], [1.546, 5.638, 18.061], [6.996, 5.514, 15.935], [1.74, 9.107, 23.499], [8.621, 3.284, 16.04], [10.361, 6.911, 17.59], [0.258, 8.937, 10.108], [6.672, 1.405, 15.575], [1.371, 7.153, 11.746], [1.897, 9.578, 18.463], [3.16, 0.735, 18.279], [5.49, 3.63, 17.64], [3.385, 7.599, 15.209], [9.184, 9.66, 17.671], [3.745, 2.924, 13.791], [10.07, 8.862, 15.544], [2.456, 2.649, 17.104], [1.946, 9.574, 15.229], [5.813, 4.931, 14.033]]}, "run_times": ["melt and quench of 2 cells with the learned potential PET-MAD, 64 runs (157 atoms): 2,708 to 5,599 s each on 4 vCPUs (AMD EPYC, Intel Xeon).", "r²SCAN relaxation, 125 runs (157 atoms): 108 to 845 s each on 16 vCPUs (AMD EPYC, Intel Xeon).", "HSE06 single point, 4 runs (157 atoms): 424 to 968 s each on 16 vCPUs (AMD EPYC, Intel Xeon)."]}